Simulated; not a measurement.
{"formula": "Cs3Al2As3", "space_group": "P2_1/m", "property": "spin–orbit splittings at the band edges", "method": {"name": "r²SCAN with spin–orbit coupling", "program": "dft", "known_error": "In our tests on 11 semiconductors with no atom heavier than tellurium, r²SCAN's split-off energies were typically 5% under the measured ones (in Carrier and Wei, arXiv:cond-mat/0403409), while its gaps are usually too narrow, and its spin splittings have had only one test against measurement (Sakano et al., arXiv:1205.3005)."}, "notes": ["The bands, and so the gap, were made self-consistent with spin–orbit coupling, with no atom moved.", "The crystal has an inversion, which with time reversal keeps every level twofold, so no band's spins are split.", "Coordinates of k are in the reciprocal axes of the conventional cell.", "The remaining notes are on the crystal's structure and ground state.", "The gap in r²SCAN+rVV10 is typically 20 to 30% too narrow, by our tests."], "values": {"r²SCAN_gap_without_the_coupling_eV": 1.52, "r²SCAN_gap_with_the_coupling_eV": 1.51, "valence_top_at": "near k = (0.29, 0, −0.04)", "conduction_bottom_at": "zone-boundary point k = (0.5, 0, 0)", "valence_spin_splitting_meV": 0, "valence_spin_splitting_coefficient_α_eV_Å": 0, "conduction_spin_splitting_meV": 0, "conduction_spin_splitting_coefficient_α_eV_Å": 0}, "structure": {"cell": {"a": 8.093, "b": 6.022, "c": 10.904, "beta": 109.52}, "sites": [["Cs", "2e", 0.0284, 0.25, 0.1454], ["Cs", "2e", 0.3482, 0.25, 0.9396], ["Cs", "2e", 0.9632, 0.25, 0.5957], ["Al", "4f", 0.49, 0.0002, 0.3498], ["As", "2e", 0.3262, 0.25, 0.4638], ["As", "2e", 0.6704, 0.25, 0.2703], ["As", "2e", 0.7083, 0.25, 0.8128]], "relaxed_in": "r²SCAN+rVV10", "starting_structure": "a guess, made by putting other elements into another crystal's structure, and relaxing or resizing it with learned potentials"}, "ground_state": {"method": "r²SCAN+rVV10", "program": "dft", "energy_above_hull_meV_per_atom": 0, "magnetic_order": "none"}, "notes_on_the_results": {"notes": ["Without the coupling, neither edge is a threefold level that lies clear of the other bands, so no split-off energy is given."]}, "run_times": {"this_property": ["r²SCAN single point (16 atoms, 24 k-points): 21 s on 4 vCPUs (Intel Xeon).", "r²SCAN single point (16 atoms, 72 k-points): 24 s on 16 vCPUs (Intel Xeon).", "r²SCAN single point with band energies, 2 runs (16 atoms, 24 k-points): 10 s (bands at 23 k-points) and 24 s (bands at 60 k-points) on 16 vCPUs (Intel Xeon).", "r²SCAN+SOC single point with band energies (16 atoms, 24 k-points, with a search for the band edges over many further k-points): 28 s on 16 vCPUs (Intel Xeon).", "Together these used 24 vCPU-minutes."]}}